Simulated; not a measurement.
{"formula": "Rb4RhO5", "space_group": "I4", "property": "effective masses", "method": {"name": "r²SCAN without spin–orbit coupling or phonons, as the bare bands' conductivity masses, averaged over each edge's carriers at 300 K", "program": "The DFT code and BoltzTraP2 26.3.1"}, "notes": ["A carrier's mass is the harmonic mean over directions.", "The distance to the next band is the least at one k-point, among the states within 0.1 eV of the edge.", "The moments are held in their order, which a real crystal may have lost at 300 K. Another order, even of nearly the same energy, can halve or double a heavy mass.", "Values are capped at 50 mₑ. A heavier mass is only rough, and the interpolation's noise can make it far too light.", "The remaining notes are on the crystal's structure and ground state.", "r²SCAN can choose the wrong magnetic order, or give one to a crystal that really has none."], "caution": "Some of these results are doubtful; see the notes after them.", "values": {"electron_mass_mₑ": 26, "electron_masses_by_direction_mₑ": {"in the ab plane": 20, "along c": "over 50"}, "electron_density_of_states_mass_mₑ": 17, "effective_density_of_conduction_states_at_300_K_per_cm3": 1.8e+21, "distance_to_the_next_conduction_band_of_its_spin_eV": 0.05, "hole_mass_mₑ": 50, "hole_masses_by_direction_mₑ": {"in the ab plane": 47, "along c": "over 50"}, "hole_density_of_states_mass_mₑ": 18, "effective_density_of_valence_states_at_300_K_per_cm3": 2e+21, "distance_to_the_next_valence_band_of_its_spin_eV": 0.07}, "structure": {"cell": {"a": 8.377, "c": 5.632}, "sites": [["Rb", "8c", 0.0992, 0.2985, 0], ["Rh", "2a", 0, 0, 0.4539], ["O", "2a", 0, 0, 0.1285], ["O", "8c", 0.0713, 0.2143, 0.5053]], "relaxed_in": "r²SCAN", "starting_structure": "a calculated one from the Alexandria database"}, "ground_state": {"method": "r²SCAN", "program": "dft", "energy_above_hull_meV_per_atom": 4, "magnetic_order": "antiferromagnetic"}, "notes_on_the_results": {"notes": ["Electrons: 20.0 mₑ in the ab plane and 72 along c, with a harmonic mean of 26.3. Their density-of-states mass, with all bands and valleys, is 17.1 mₑ. At the edge's own wavevector, the next band of its spin lies 0.09 eV higher. Among the states within 0.1 eV of the edge, that vertical distance falls to about 0.05 eV.", "Holes: 46.6 mₑ in the ab plane and 58 along c, with a harmonic mean of 50.0. Their density-of-states mass, with all bands and valleys, is 18.5 mₑ. At the edge's own wavevector, the next band of its spin lies 0.10 eV lower. Among the states within 0.1 eV of the edge, that vertical distance falls to about 0.07 eV.", "The gap of these bands, 1.11 eV, is well under HSE06's, 2.09, so their edges may be other states than the real ones, or have other shapes.", "The magnetic cell is twice as large as the crystal's primitive cell. That folds the bands, so the next band can be the same one, brought from another wavevector.", "The remaining notes are on the crystal's structure and ground state.", "Without a U, the gap in r²SCAN of a compound with moments on an open d shell can be several times too narrow.", "The ground state leaves out spin–orbit coupling, which is strong on Rh, and can change or remove the moments, and with them the order and any gap."], "on_the_method": {"known_error": "We have no test on magnets or on bands as narrow as its electrons' and holes', whose masses depend strongly on the functional, and whose real carriers often hop as small polarons."}}, "run_times": {"this_property": ["r²SCAN single point with band energies, 4 runs (20 atoms, 128 k-points, spin-polarised): from 30 s (bands at 91 k-points) to 2.9 min (bands at 320 k-points) on 16 vCPUs, summing to 6.6 min.", "BoltzTraP2, band interpolation and Boltzmann transport (20 atoms, 16 bands, 77 irreducible k-points): 4 s on 4 vCPUs (AMD EPYC).", "Together these used 1.8 vCPU-hours."]}}